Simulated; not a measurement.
{"formula": "Ti4VN", "space_group": "Cmc2_1", "property": "Bader charges", "method": {"name": "r²SCAN, with Bader's analysis of the density", "program": "our DFT code", "known_error": "In our tests on over 100 crystals, our DFT code's and VASP's mean charges of an element differed by 0.01 e in the median, and by about 0.3 e at most, in perchlorates, where our DFT code's match a calculation with all the electrons."}, "notes": ["Sites are numbered by element in the order of the structure's list, and are given only where an element's atoms differ by 0.05 e or more.", "A Bader charge is not an oxidation state: in a salt it's usually smaller, and in an alloy it also counts how the atoms share the space.", "Our own script averages the atoms' charges, and gives any maximum of the density on a bond between two like atoms of a non-metal or metalloid to those atoms.", "Electrons between the atoms, as in an electride, count as an atom's unless the density has a maximum there.", "The remaining notes are on the crystal's structure and ground state.", "r²SCAN can give a metal moments that are too large, or that the real one lacks, and can choose the wrong order."], "values": {"mean_charges_e": {"Ti": 0.78, "V": -1.1, "N": -2.01}, "charges_of_unlike_sites_e": {"Ti1": 0.99, "Ti2": 0.49, "Ti3": 0.62, "Ti4": 1.0}, "mean_basin_volumes_Å3": {"Ti": 13.5, "V": 21.9, "N": 11.6}}, "structure": {"cell": {"a": 4.263, "b": 14.342, "c": 5.74}, "sites": [["Ti", "4a", 0, 0.0173, 0], ["Ti", "4a", 0, 0.1792, 0.4191], ["Ti", "4a", 0, 0.2085, 0.9283], ["Ti", "4a", 0, 0.4038, 0.2056], ["V", "4a", 0, 0.3854, 0.6996], ["N", "4a", 0, 0.0986, 0.7038]], "relaxed_in": "r²SCAN", "starting_structure": "a calculated one from the Alexandria database"}, "ground_state": {"method": "r²SCAN", "program": "our DFT code", "energy_above_hull_meV_per_atom": 79, "magnetic_order": "ferromagnetic"}, "run_times": {"this_property": ["Our DFT code, r²SCAN single point with Bader charges (12 atoms, 640 k-points, spin-polarised): 94 s on 16 vCPUs (AMD EPYC)."]}}